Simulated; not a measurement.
{"formula": "YCu2In", "space_group": "Pmma", "property": "orbital make-up of the electronic states", "method": {"name": "r²SCAN, with Löwdin's projections of the states", "program": "our DFT code", "known_error": "In our tests on 61 crystals, our DFT code and VASP agreed within 0.05 eV on a centre and 1 point on a share nine times in ten, but another choice of orbitals often changes a share by 10 to 60% of itself, and typically moves a centre by 0.1 eV, or by 0.3 for an early metal's d and 0.7 for a metal's p."}, "notes": ["Our DFT code projects the states on free atoms' orbitals, made orthogonal by Löwdin's method, and our own script averages over energy, so counts and shares are approximate.", "A shell's centre is the mean energy of the middle 80% of its filled states, over all its element's atoms, and its marks are the means around their 10% and 90% points. Its count includes its share of the bonds, so a formally empty shell has one too.", "Energies are from the Fermi level, and states are counted down to −12 eV, or −17 for Y 4d, In 5s and In 5p. A shell may have gaps between its marks, so its centre is a mean and needn't be a level. Weight in a distant band can pull a mark far out, and the centre too.", "Densities of states are of both spins, and are converged to about 5%, except beside narrow peaks and in dips. Those at the Fermi level are averaged over about 0.1 eV, so beside a steep edge they take in its tail.", "The rest of the states lies in shells that aren't named, such as most elements' outer s, or in no orbital, as between the atoms. Most metals' empty p shells aren't projected on, so their neighbours' counts and shares take in part of that weight.", "The d shell of Y is wide enough to take in part of the neighbours' states, so its weight in the filled states and at the Fermi level can be too high.", "These states are calculated without spin–orbit coupling, which would split In 5p."], "structure": {"cell": {"a": 4.998, "b": 4.199, "c": 7.092}, "sites": [["Y", "2e", 0.25, 0, 0.2945], ["Cu", "2b", 0, 0.5, 0], ["Cu", "2e", 0.25, 0, 0.9024], ["In", "2f", 0.25, 0.5, 0.6525]], "relaxed_in": "r²SCAN", "starting_structure": "a calculated one from the Alexandria database"}, "values": {"filled_shells": {"Y 4d": {"electrons_per_atom": 2.2, "centre_eV": -2.27, "lower_mark_eV": -5.7, "upper_mark_eV": -0.2}, "Cu 3d": {"electrons_per_atom": 9.7, "centre_eV": -3.16, "lower_mark_eV": -4.2, "upper_mark_eV": -2.1}, "In 5s": {"electrons_per_atom": 1.2, "centre_eV": -6.04, "lower_mark_eV": -8.0, "upper_mark_eV": -2.1}, "In 5p": {"electrons_per_atom": 2.5, "centre_eV": -2.64, "lower_mark_eV": -6.0, "upper_mark_eV": -0.5}}, "states_at_the_fermi_level_per_eV_per_atom": 0.56, "mean_states_per_eV_per_atom_in_ranges_from_the_fermi_level": {"−1.5 to 0 eV": 0.52, "−0.3 to 0 eV": 0.56, "0 to 0.3 eV": 0.47, "0 to 1.5 eV": 0.42}, "shares_at_the_fermi_level_percent": {"Y 4d": 46, "In 5p": 21, "Cu 3d": 14, "In 5s": 2, "the rest": 17}, "states_at_the_fermi_level_per_eV_per_atom_of_its_element": {"Y 4d": 1.03, "Cu 3d": 0.16, "In 5s": 0.041, "In 5p": 0.46}}, "ground_state": {"method": "r²SCAN", "program": "our DFT code", "energy_above_hull_meV_per_atom": 36, "magnetic_order": "none"}, "notes_on_the_results": {"notes": ["Within 1.5 eV of the Fermi level the density of states, per eV and atom and averaged over about 0.1 eV, is highest (0.66) at the upper end of that range. Within 1.5 eV of the Fermi level it is lowest (0.33) at +1.25 eV."]}, "run_times": {"this_property": ["Our DFT code, r²SCAN single point with density of states (8 atoms, 315 k-points, 2,080-point k-mesh for the density of states): 45 s on 16 vCPUs (Intel Xeon)."]}}